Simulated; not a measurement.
{"formula": "AsTeSe", "space_group": "C2/m", "property": "orbital make-up of the electronic states", "method": {"name": "r²SCAN+rVV10, with Löwdin's projections of the states", "program": "our DFT code", "known_error": "In our tests on 61 crystals, our DFT code and VASP agreed within 0.05 eV on a centre and 1 point on a share nine times in ten, but another choice of orbitals often changes a share by 10 to 60% of itself, and typically moves a centre by 0.1 eV, or by 0.3 for an early metal's d and 0.7 for a metal's p."}, "notes": ["Our DFT code projects the states on free atoms' orbitals, made orthogonal by Löwdin's method, and our own script averages over energy, so counts and shares are approximate.", "A shell's centre is the mean energy of the middle 80% of its filled states, over all its element's atoms, and its marks are the means around their 10% and 90% points. Its count includes its share of the bonds, so a formally empty shell has one too.", "Energies are from the valence-band top, and states are counted down to −17 eV. A shell may have gaps between its marks, so its centre is a mean and needn't be a level. Weight in a distant band can pull a mark far out, and the centre too.", "The shares of the highest filled and the lowest empty state are means over any states that are degenerate with them. Those within 0.3 eV can differ, since a flatter band nearby can outweigh that state.", "The rest of the states lies in shells that aren't named, such as most elements' outer s, or in no orbital, as between the atoms.", "These states are calculated without spin–orbit coupling, which would split Se 4p and Te 5p, and could mix or swap the make-up of the band edges.", "The remaining notes are on the crystal's structure and ground state.", "The ground state's two gaps alone don't show whether spin–orbit coupling has inverted the bands.", "With spin–orbit coupling a gap in r²SCAN+rVV10 is usually too narrow, unless the bands are inverted, so it needn't be nearer the real one than the gap without."], "caution": "The crystal's structure or ground state is in some doubt; see the notes after the results.", "values": {"filled_shells": {"As 4s": {"electrons_per_atom": 1.9, "centre_eV": -10.81, "lower_mark_eV": -14.9, "upper_mark_eV": -3.5}, "As 4p": {"electrons_per_atom": 2.9, "centre_eV": null, "lower_mark_eV": null, "upper_mark_eV": -2.3}, "Te 5s": {"electrons_per_atom": 1.9, "centre_eV": -11.5, "lower_mark_eV": -13.4, "upper_mark_eV": -7.0}, "Te 5p": {"electrons_per_atom": 4.0, "centre_eV": -3.17, "lower_mark_eV": -6.8, "upper_mark_eV": -0.9}, "Se 4p": {"electrons_per_atom": 4.3, "centre_eV": -3.14, "lower_mark_eV": -7.0, "upper_mark_eV": -1.2}}, "shares_within_0.3_eV_of_the_valence_band_top_percent": {"Te 5p": 58, "Se 4p": 25, "As 4p": 7, "As 4s": 7, "Te 5s": 1, "the rest": 2}, "shares_within_0.3_eV_of_the_conduction_band_bottom_percent": {"As 4p": 54, "Se 4p": 19, "Te 5p": 11, "As 4s": 4, "Te 5s": 1, "the rest": 11}, "shares_of_the_highest_filled_state_percent": {"Te 5p": 65, "Se 4p": 17, "As 4s": 10, "As 4p": 4, "Te 5s": 1, "the rest": 3}, "shares_of_the_lowest_empty_state_percent": {"As 4p": 55, "Se 4p": 21, "As 4s": 6, "Te 5p": 2, "Te 5s": 2, "the rest": 15}}, "structure": {"cell": {"a": 11.079, "b": 3.993, "c": 7.98, "beta": 106.28}, "sites": [["As", "4i", 0.1272, 0, 0.3415], ["Te", "4i", 0.373, 0, 0.9167], ["Se", "4i", 0.3496, 0, 0.4028]], "relaxed_in": "r²SCAN+rVV10", "starting_structure": "a calculated one from the Alexandria database"}, "ground_state": {"method": "r²SCAN+rVV10", "program": "our DFT code", "energy_above_hull_meV_per_atom": 38, "magnetic_order": "none"}, "notes_on_the_results": {"notes": ["Part of As 4p lies far down, among the s bands, which pull its lower mark down to −10.5 eV, and can pull its centre too, which comes out at −4.48 eV, so neither is given as a value.", "The remaining notes are on the crystal's structure and ground state.", "In r²SCAN+rVV10, a gap as narrow as this crystal's is often half the real one, or less."]}, "run_times": {"this_property": ["Our DFT code, r²SCAN+rVV10 single point with density of states (6 atoms, 256 k-points, 1,800-point k-mesh for the density of states): 14 s on 16 vCPUs (AMD EPYC)."]}}